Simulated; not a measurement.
{"formula": "YMgAlSe4", "space_group": "Imma", "property": "relaxed structure and formation energy", "method": {"name": "r²SCAN+rVV10", "program": "dft"}, "notes": ["A learned potential took the relaxation's first steps, and DFT finished it. No distortion of lower symmetry was looked for, except any that an order of spins or orbitals brings, so the crystal may be unstable against one.", "The hull is built from a list of measured and predicted phases of these elements, in the same method. Most of those were relaxed by a learned potential and then loosely by DFT, which in a few left the potential's cell as it was.", "In our tests the cohesive energies of 22 transition metals missed by 0.4 eV per atom on average, and a compound carries its elements' errors in proportion.", "A label such as Se1 counts that element's sites, in the structure's order.", "Our list of phases has no other structure of this formula, so none was compared."], "caution": "Some of these results are doubtful; see the notes after them.", "values": {"formation_energy_eV_per_atom": -1.511, "energy_above_hull_meV_per_atom": 58, "cohesive_energy_eV_per_atom": 4.47, "band_gap_eV": 1.02, "gap_is_direct": true, "least_direct_gap_eV": 1.02, "density_g_per_cm3": 4.4, "volume_Å3_per_atom": 24.6, "magnetic_order": "none", "dimensions_of_bonding": 3, "is_polar": false, "nearest_neighbours_Å": {"Al–Se": 2.41, "Mg–Se": 2.73, "Y–Se": 2.82}, "neighbours": {"Y": "6 Se at 2.82 Å [YSe₆ octahedron]", "Mg": "6 Se (4 at 2.73 and 2 at 2.75 Å) [MgSe₆ octahedron]", "Al": "4 Se (2 at 2.41 and 2 at 2.42 Å) [AlSe₄ tetrahedron, angles 105 to 116°]", "Se1": "1 Al at 2.42 Å, 1 Mg at 2.75 Å and 2 Y at 2.82 Å", "Se2": "1 Al at 2.41 Å, 2 Mg at 2.73 Å and 1 Y at 2.82 Å"}, "shortest_distances_of_other_pairs_Å": {"Y–Y": 3.93, "Y–Mg": 3.93, "Mg–Mg": 3.94}, "lowest_mixture_of_other_formulas": [{"formula": "MgAl2Se4", "space_group": "I-4", "share_of_atoms": 0.5, "formation_energy_eV_per_atom": -1.151, "structure_is_by_analogy": true}, {"formula": "Y2Se3", "space_group": "Fddd", "share_of_atoms": 0.357, "formation_energy_eV_per_atom": -2.192, "structure_is_from": "the Materials Project"}, {"formula": "MgSe", "space_group": "Fm-3m", "share_of_atoms": 0.143, "formation_energy_eV_per_atom": -1.473, "structure_is_from": "the Materials Project"}], "energy_above_that_mixture_meV_per_atom": 58}, "structure": {"cell": {"a": 7.867, "b": 7.874, "c": 11.121}, "sites": [["Y", "4c", 0.25, 0.25, 0.25], ["Mg", "4a", 0, 0, 0], ["Al", "4e", 0, 0.25, 0.619], ["Se", "8h", 0, 0.0065, 0.7524], ["Se", "8i", 0.2408, 0.25, 0.9963]], "relaxed_in": "r²SCAN+rVV10", "before_relaxation": {"source": "a calculated one from the Alexandria database", "space_group": "Imma", "cell": {"a": 7.931, "b": 7.961, "c": 11.259}, "sites": [["Y", "4c", 0.25, 0.25, 0.25], ["Mg", "4a", 0, 0, 0], ["Al", "4e", 0, 0.25, 0.6185], ["Se", "8h", 0, 0.0061, 0.7523], ["Se", "8i", 0.24, 0.25, 0.9971]]}}, "notes_on_the_results": {"notes": ["Through its 6 Se, Y shares edges with 2 Y and 4 Mg, and corners with 6 Al. Through its 6 Se, Mg shares edges with 4 Y and 2 Mg, and corners with 6 Al. Through its 4 Se, Al shares corners with 6 Y and 6 Mg.", "The formation energy is relative to hcp Y (ferromagnetic in r²SCAN+rVV10, unlike the real metal; the moments lower that metal by about 40 meV per Y atom), hcp Mg, fcc Al and trigonal Se.", "No moments survive from a start with parallel spins.", "The band gap is direct, at Γ.", "At its size, the gap in r²SCAN+rVV10 is typically 20 to 40% too narrow, by our tests, and can be under half the real one."], "on_the_method": {"known_error": "On compounds with a large volume per atom in our tests, it missed measured formation enthalpies by 0.06 eV per atom and volumes by 1.7% on average. Its competing phases and elements may have used any of our builds. Put on one zero, their energies agreed within 0.13 meV per atom in nine of ten, but about one magnetic run in fifty ended in another state."}}, "run_times": {"relaxation_and_ground_state": ["The learned potential PET-MAD, first guess at the structure, which DFT may not use (14 atoms): 15 s on 4 vCPUs (AMD EPYC).", "r²SCAN+rVV10 single point, 2 runs (14 atoms): 17 s (3×3×3 k-mesh, spin-polarised) and 18 s (5×5×5 k-mesh) on 4 vCPUs (AMD EPYC).", "r²SCAN+rVV10 relaxation (14 atoms, 3×3×3 k-mesh, 5 steps): 8 s on 16 vCPUs (AMD EPYC).", "r²SCAN+rVV10 single point with band energies (14 atoms, 3×3×3 k-mesh, bands at 47 k-points): 8 s on 16 vCPUs (AMD EPYC).", "r²SCAN+rVV10 single point with band energies (14 atoms, 3×3×3 k-mesh, bands at 5 k-points): 10 s on 4 vCPUs (AMD EPYC).", "Together these used 8.3 vCPU-minutes."]}}